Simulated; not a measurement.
{"formula": "Sr2CaPt4Zn3", "space_group": "P-4m2", "property": "relaxed structure and formation energy", "method": {"name": "r²SCAN", "program": "our DFT code", "known_error": "On alloys and other crystals with few anions or none in our tests, it missed measured formation enthalpies by 0.05 eV per atom and volumes by 1.5% on average. Its competing phases and elements may have used any of our builds. Put on one zero, their energies agreed within 0.13 meV per atom in nine of ten, but about one magnetic run in fifty ended in another state."}, "notes": ["A learned potential took the relaxation's first steps, and DFT finished it. No distortion of lower symmetry was looked for, except any that an order of spins or orbitals brings, so the crystal may be unstable against one.", "The values with spin–orbit coupling rest on a further run, with no atom moved. All the others leave it out. In our tests on six compounds, our DFT code and VASP differed by 0.01 eV per atom on average in the coupling's effect on the formation energy.", "The hull is built from a list of measured and predicted phases of these elements, in the same method. Most of those were relaxed by a learned potential and then loosely by DFT, which in a few left the potential's cell as it was.", "In our tests the cohesive energies of 22 transition metals missed by 0.4 eV per atom on average, and a compound carries its elements' errors in proportion.", "The states at the Fermi level are averaged over about 0.1 eV.", "A label such as Pt1 counts that element's sites, in the structure's order.", "The formation energy is relative to fcc Sr (ferromagnetic in r²SCAN, unlike the real metal; the moments lower that metal by about 8 meV per Sr atom), fcc Ca, fcc Pt and hcp Zn.", "Our list of phases has no other structure of this formula, so none was compared."], "values": {"formation_energy_eV_per_atom": -0.761, "energy_above_hull_meV_per_atom": 77, "cohesive_energy_eV_per_atom": 4.04, "band_gap_eV": 0.0, "states_at_fermi_level_per_eV_per_atom": 0.4, "unenhanced_sommerfeld_coefficient_mJ_per_K2_per_mol_of_atoms": 0.95, "density_g_per_cm3": 9.47, "volume_Å3_per_atom": 20.89, "magnetic_order": "none", "formation_energy_with_spin_orbit_eV_per_atom": -0.723, "band_gap_with_spin_orbit_eV": 0.0, "states_at_fermi_level_with_spin_orbit_per_eV_per_atom": 0.32, "dimensions_of_bonding": 3, "is_polar": false, "nearest_neighbours_Å": {"Pt–Zn": 2.53, "Ca–Pt": 2.77, "Sr–Zn": 3.28}, "neighbours": {"Sr": "6 Zn (4 at 3.28 and 2 at 3.75 Å), 8 Pt (4 at 3.33 and 4 at 3.34 Å) and 2 Ca at 3.75 Å", "Ca": "4 Pt at 2.77 Å, 4 Zn at 3.05 Å and 4 Sr at 3.75 Å", "Pt1 and Pt2": "4 Zn at 2.54 Å, 4 Pt at 3.05 Å and 4 Sr at 3.34 Å [distorted cuboctahedron]", "Pt3": "3 Zn (1 at 2.53 and 2 at 2.77 Å), 2 Ca at 2.77 Å and 4 Sr at 3.33 Å", "Zn1": "4 Pt at 2.77 Å, 4 Ca at 3.05 Å and 4 Sr at 3.75 Å", "Zn2": "5 Pt (1 at 2.53 and 4 at 2.54 Å) and 4 Sr at 3.28 Å"}, "lowest_mixture_of_other_formulas": [{"formula": "SrPtZn", "space_group": "P6_3/mmc", "share_of_atoms": 0.5, "formation_energy_eV_per_atom": -0.778, "structure_is_from": "Alexandria"}, {"formula": "SrPt3Zn2", "space_group": "P6/mmm", "share_of_atoms": 0.2, "formation_energy_eV_per_atom": -0.828, "structure_is_from": "Alexandria"}, {"formula": "Ca2Pt3Zn", "space_group": "R-3m", "share_of_atoms": 0.2, "formation_energy_eV_per_atom": -0.984, "structure_is_from": "Alexandria"}, {"formula": "CaPtZn", "space_group": "Pnma", "share_of_atoms": 0.1, "formation_energy_eV_per_atom": -0.862, "structure_is_by_analogy": true}], "energy_above_that_mixture_meV_per_atom": 77}, "structure": {"cell": {"a": 4.311, "c": 11.243}, "sites": [["Sr", "2g", 0, 0.5, 0.2732], ["Ca", "1a", 0, 0, 0], ["Pt", "1c", 0.5, 0.5, 0.5], ["Pt", "1d", 0, 0, 0.5], ["Pt", "2g", 0, 0.5, 0.8449], ["Zn", "1b", 0.5, 0.5, 0], ["Zn", "2g", 0, 0.5, 0.6195]], "relaxed_in": "r²SCAN", "before_relaxation": {"source": "a calculated one from the Alexandria database", "space_group": "P-4m2", "cell": {"a": 4.341, "c": 11.405}, "sites": [["Sr", "2g", 0, 0.5, 0.2734], ["Ca", "1a", 0, 0, 0], ["Pt", "1c", 0.5, 0.5, 0.5], ["Pt", "1d", 0, 0, 0.5], ["Pt", "2g", 0, 0.5, 0.8444], ["Zn", "1b", 0.5, 0.5, 0], ["Zn", "2g", 0, 0.5, 0.6205]]}}, "notes_on_the_results": {"notes": ["No lower state came from starting with parallel spins."]}, "run_times": {"relaxation_and_ground_state": ["The learned potential PET-MAD, first guess at the structure, which DFT may not use (10 atoms): 16 s on 4 vCPUs (AMD EPYC).", "Our DFT code, r²SCAN single point, 5 runs (10 atoms): from 13 s (144 k-points, light settings) to 26 s (384 k-points) on 4 vCPUs (Intel Xeon), summing to 98 s.", "Our DFT code, r²SCAN relaxation (10 atoms, 196 k-points, 5 steps): 10 s on 16 vCPUs (AMD EPYC).", "Our DFT code, r²SCAN single point with band energies (10 atoms, 256 k-points, bands at 121 k-points): 14 s on 16 vCPUs (AMD EPYC).", "Our DFT code, r²SCAN single point with density of states (10 atoms, 147 k-points, 1,176-point k-mesh for the density of states): 13 s on 16 vCPUs (AMD EPYC).", "Our DFT code, r²SCAN+SOC single point with density of states (10 atoms, 147 k-points, 1,176-point k-mesh for the density of states): 38 s on 16 vCPUs (AMD EPYC).", "Together these used 28 vCPU-minutes."]}}